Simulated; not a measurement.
{"formula": "CaNpS3", "space_group": "Pnma", "property": "electric field gradients and quadrupole couplings", "method": {"name": "r²SCAN", "program": "dft", "known_error": "In our tests on 74 crystals, none a known magnet or with a U, 83 quadrupole couplings lay typically 10% from the measured ones, but small ones can be far off, and in four salts with nearly degenerate d orbitals Fe's Mössbauer splittings were mostly 1.6 to 3 times too large."}, "notes": ["The gradients are for atoms at rest. Vzz is the tensor's principal value of largest size. A coupling is the size of eQVzz/h, for the isotope's tabulated quadrupole moment Q (Stone, IAEA, INDC(NDS)-0833, 2021). A site's number counts its element's sites in the structure's order.", "Spin–orbit coupling is left out, which can move the gradients at and beside Np. In our tests it moved some heavy elements' by next to nothing, and Bi's in Bi₂Se₃ by over half.", "The gradients are those of the magnetic state, whose order, uneven filling of the orbitals or slight distortion can give a site a gradient or an asymmetry that the structure's symmetry forbids. Where it makes a site's atoms differ, the largest is given. An NQR line leaves out the hyperfine field of that order, which would split it.", "The remaining notes are on the crystal's structure and ground state.", "A partly filled 5f shell has several states in r²SCAN, and a calculation can end in one that is up to 0.1 eV per atom above the lowest, with another gap and another ranking of the magnetic orders.", "The ground state's moments on neptunium are the spins alone, without the orbital moments that spin–orbit coupling brings. The real moments on neptunium, and their order, may be quite different, or they may vanish.", "r²SCAN puts the filled 5f levels of neptunium too high and the empty ones too low, so the real gap may be much wider than r²SCAN's.", "r²SCAN can choose the wrong magnetic order, or give one to a crystal that really has none."], "caution": "Some of these results are doubtful; see the notes after them.", "values": {"sites": {"Ca": {"Vzz_1e21_V_per_m2": 1.96, "asymmetry": 0.78, "isotope": "43Ca", "quadrupole_coupling_size_MHz": 1.94, "highest_NQR_line_MHz": 0.388}, "Np": {"Vzz_1e21_V_per_m2": null}, "S1": {"Vzz_1e21_V_per_m2": 1.68, "asymmetry": 0.26, "Vzz_axis": "at 54° to its shortest bond (to Np)", "isotope": "33S", "quadrupole_coupling_size_MHz": 2.81, "highest_NQR_line_MHz": 1.42}, "S2": {"Vzz_1e21_V_per_m2": 1.57, "asymmetry": 0.93, "Vzz_axis": "along b", "isotope": "33S", "quadrupole_coupling_size_MHz": 2.64, "highest_NQR_line_MHz": 1.5}, "S3": {"Vzz_1e21_V_per_m2": -1.03, "asymmetry": 0.59, "Vzz_axis": "at 82° to its shortest bond (to Np)", "isotope": "33S", "quadrupole_coupling_size_MHz": 1.73, "highest_NQR_line_MHz": 0.916}}}, "structure": {"cell": {"a": 7.521, "b": 4.002, "c": 15.181}, "sites": [["Ca", "4c", 0.1094, 0.25, 0.2149], ["Np", "4c", 0.2632, 0.25, 0.9592], ["S", "4c", 0.0137, 0.25, 0.4042], ["S", "4c", 0.1707, 0.25, 0.7869], ["S", "4c", 0.3735, 0.25, 0.5611]], "relaxed_in": "r²SCAN", "starting_structure": "a calculated one from the Alexandria database"}, "ground_state": {"method": "r²SCAN", "program": "dft", "energy_above_hull_meV_per_atom": 42, "magnetic_order": "ferromagnetic", "kind_of_order_is_decided_in_this_method": false}, "notes_on_the_results": {"notes": ["In 10²¹ V/m², Vzz comes out as −13.7 (asymmetry 0.60) at Np. That isn't given as a value, since the f shell may be partly filled, and this calculation can't be relied on for which of its orbitals are filled.", "By Löwdin's projections, S1's p orbital along the axis of Vzz holds 1.49 electrons, and the two across it 1.54 each on average; S2's p orbital along the axis of Vzz holds 1.61 electrons, and the two across it 1.60 each on average; S3's p orbital along the axis of Vzz holds 1.56 electrons, and the two across it 1.53 each on average. These counts move charge from anions to cations, so they compare only between sites with like neighbours, and to about 0.03 electron. In our tests an imbalance of under 0.2 electron followed the gradient poorly.", "Where the asymmetry is near 1, Vzz's sign and axis say little.", "The remaining notes are on the crystal's structure and ground state.", "The magnetic order is undecided, since the states that were compared may fill their orbitals differently."]}, "run_times": {"this_property": ["r²SCAN single point with electric field gradients (20 atoms, 80 k-points, spin-polarised): 7.3 min on 16 vCPUs (Intel Xeon).", "r²SCAN single point (20 atoms, 80 k-points, spin-polarised): 6.8 min on 16 vCPUs (Intel Xeon).", "Together these used 3.8 vCPU-hours."]}}